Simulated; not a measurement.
{"material": "amorphous SiO₂/largely crystalline HfO₂ with an oxide layer of 75% Sn and 25% Ti", "family": "dipole layers between amorphous silica and largely crystalline hafnia", "design": {"dopant": "Ti", "codopant": "Sn", "share": 75}, "added_cations_1e14_per_cm2": {"Sn": 5.44, "Ti": 1.81}, "method": "Learned potentials made this structure. NEP89 quenched the two films, and PET-MAD relaxed them, and then, with every mass set to 25 u, melted the middle of the stack at 5000 K, held it at 3200 K for 4.5 ps, cooled it to 1400 K in 9 ps and then to 100 K, and relaxed it. r²SCAN at 500 eV (PAW, Γ point, dipole correction) then relaxed it for up to 12 steps, towards 0.12 eV/Å. Atoms tagged 0 stayed where the potentials put them, and those tagged 2 moved as one body. The undoped stacks' and crystalline oxides' values were calculated beforehand in the DFT code, with the same PAW files. A threshold shift is the vacuum step of a blank, which is the same stack with a layer of HfO₂, less this stack's.", "check_against_measurements": "This method missed its check: for six elements, differences between mean shifts were 0.32 V off, where 0.25 was allowed and predicting no change gives 0.44. That supports a large change's direction, and not its size. The other quantities are unchecked. No measured shift was compared for Sn. Measured with Ti alone, in other stacks: about +0.25 V for 1 nm of its oxide (Maeng et al., Applied Physics Letters 96, 082905, 2010).", "limits": "There is no silicon channel, gate metal or fixed charge, and the layer was put at the interface by hand. The potentials have no explicit long-range electrostatics. PET-MAD's energies favour large dipoles more than r²SCAN's do, so it probably exaggerates differences between layers. The slab's free faces can set its gap. The melt's height is fixed by an assumed volume for each oxide, which the added thickness mostly repeats.", "note": "This is one small glass. Its step scatters from glass to glass by 0.6 to 1.2 V, depending on the layer, so only the mean of many is a prediction. A state's shares are as the DFT code divides it among the atoms, and another division would give other shares.", "zero_of_the_shifts": "The blank only adds HfO₂ to HfO₂, which should shift nothing, yet its vacuum step lies 0.26 ± 0.05 V from that of the stack with no layer, for an unknown cause. So the zero of these shifts is unsure by about that much, and those from the blank were mostly more negative than the measured ones. This layer's mean shift is negative from the blank and positive from the stack with no layer, so the calculation doesn't show which way it moves a threshold.", "threshold_shift_of_all_cells_V": {"mean": -0.177, "standard_error": 0.064, "cells": 120, "mean_from_the_stack_with_no_layer": 0.059}, "r2SCAN": {"vacuum_step_hafnia_less_silica_eV": -1.221, "slab_gap_eV": 2.136, "highest_filled_state_shares": {"Si": 0.0, "O": 0.96, "Hf": 0.04, "Ti": 0.0, "Sn": 0.0}, "lowest_empty_state_shares": {"Si": 0.02, "O": 0.53, "Hf": 0.04, "Ti": 0.05, "Sn": 0.36}, "threshold_shift_V": -0.171, "largest_force_left_eV_per_angstrom": 0.1, "dopants": {"Sn": {"effective_coordination_number": 4.65, "oxygen_bond_angstrom": 2.004, "share_of_its_oxygens_on_Si": 0.23, "share_of_its_oxygens_on_Hf": 0.65}, "Ti": {"effective_coordination_number": 4.52, "oxygen_bond_angstrom": 1.898, "share_of_its_oxygens_on_Si": 0.1, "share_of_its_oxygens_on_Hf": 0.7}}, "Si_O_Si_bridges": 44, "oxygens_on_one_Si": 8, "O_O_bonds": 0}, "structure_from_the_learned_potentials": {"cell_angstrom": [10.5, 10.5, 29.0], "elements": "Si O O O O O O O O O Si Si O Si O O O O O Si O O Si Si Si O O Si O O O O O Si Si Si Si O O O Si O Si O O Si O Si O O O O O O O Si Si O O Si O Si Si O O Si O O O O O Si Hf Hf O Hf Hf O O O Hf O Hf O O O O O O O O O O O Hf Hf O O O O O O O O O O O Hf O O O Hf O Hf Hf O Hf O O Hf O Hf Hf O O Hf O O Hf O O Hf Hf O Hf O O O Hf O Hf O O Hf O O O O O Ti Sn O Sn O O Ti Sn Sn O Sn O O O O Sn O O O", "tags": "010010000000111110100001100110100011110101010110101010110010011000011110111212122212222222211122112221121221121212111212122211122111212111121221111111111111111111111111", "positions_angstrom": [[1.001, 0.464, 6.197], [0.358, 3.075, 10.69], [0.733, 9.462, 5.57], [10.414, 1.648, 5.856], [9.201, 6.311, 14.576], [9.079, 9.995, 8.534], [3.467, 5.588, 7.409], [7.79, 6.24, 5.209], [2.524, 7.428, 5.584], [0.857, 7.606, 7.522], [3.625, 1.691, 6.661], [9.263, 5.832, 5.792], [5.243, 3.719, 14.117], [4.551, 8.144, 10.51], [4.25, 1.08, 12.966], [6.799, 4.417, 12.066], [7.601, 6.817, 11.362], [1.061, 4.887, 7.759], [6.426, 1.152, 14.769], [0.24, 6.236, 8.152], [2.949, 3.075, 7.148], [9.174, 3.035, 7.889], [0.988, 7.881, 5.92], [7.838, 5.253, 11.125], [1.822, 3.727, 10.921], [4.939, 6.402, 5.261], [7.831, 2.153, 5.831], [9.609, 2.078, 10.989], [0.086, 6.34, 9.756], [4.55, 7.909, 7.341], [4.739, 1.514, 10.331], [6.599, 3.22, 7.889], [0.977, 0.293, 7.803], [2.572, 4.368, 8.022], [6.488, 4.6, 13.644], [0.08, 10.285, 9.113], [0.122, 5.96, 11.352], [7.498, 9.207, 10.418], [10.41, 6.859, 5.199], [5.454, 8.284, 11.851], [3.802, 6.824, 6.376], [8.237, 2.464, 10.191], [9.294, 2.764, 6.265], [7.705, 4.841, 9.569], [5.089, 1.95, 5.993], [7.066, 8.297, 11.659], [2.687, 4.035, 9.579], [7.906, 3.385, 8.866], [2.775, 2.753, 11.77], [3.947, 0.714, 7.894], [2.624, 0.223, 10.984], [9.305, 6.053, 7.416], [10.22, 0.742, 10.368], [6.349, 5.993, 7.371], [1.495, 5.132, 11.647], [3.618, 1.373, 11.529], [7.565, 9.588, 8.865], [6.233, 4.165, 5.434], [0.01, 7.226, 12.318], [6.339, 5.727, 5.764], [6.504, 0.295, 8.639], [4.956, 0.442, 9.119], [1.966, 9.248, 11.179], [2.498, 0.951, 5.749], [7.126, 8.416, 7.846], [6.422, 2.822, 6.302], [9.533, 4.225, 5.54], [9.342, 4.977, 11.643], [5.377, 7.06, 9.598], [3.0, 7.976, 10.909], [4.609, 9.478, 9.641], [5.906, 7.376, 8.076], [1.998, 3.471, 19.7], [6.551, 0.875, 17.08], [8.457, 1.628, 16.139], [8.93, 7.229, 23.372], [5.393, 8.828, 19.405], [1.926, 8.483, 21.788], [3.72, 9.666, 20.173], [1.929, 0.509, 21.982], [3.679, 9.895, 22.271], [5.428, 8.483, 21.79], [1.922, 4.82, 15.879], [0.182, 6.079, 23.795], [3.678, 3.272, 23.743], [8.929, 5.757, 21.986], [0.179, 8.519, 23.744], [5.427, 3.233, 21.786], [7.175, 3.271, 23.742], [7.178, 8.522, 23.747], [3.68, 0.832, 23.796], [2.189, 4.7, 17.976], [3.712, 4.558, 20.147], [8.909, 4.121, 17.708], [3.679, 4.644, 22.271], [0.179, 9.894, 22.274], [8.996, 9.948, 17.779], [5.433, 4.475, 18.227], [0.179, 3.271, 23.74], [7.178, 0.832, 23.801], [1.929, 3.234, 21.786], [7.2, 9.487, 20.028], [8.836, 6.782, 19.111], [3.68, 6.082, 23.798], [3.693, 8.013, 18.119], [8.928, 8.484, 21.79], [5.431, 0.508, 21.982], [0.254, 9.613, 16.751], [7.044, 4.319, 20.179], [5.428, 5.758, 21.983], [5.833, 6.888, 18.953], [7.178, 9.894, 22.276], [0.99, 2.306, 18.395], [1.93, 7.229, 23.37], [5.434, 3.061, 19.615], [3.423, 0.294, 15.709], [4.463, 1.969, 14.708], [8.928, 0.507, 21.987], [0.324, 4.618, 20.045], [5.429, 1.979, 23.37], [2.07, 6.761, 19.488], [8.929, 1.98, 23.371], [5.428, 7.229, 23.372], [7.177, 6.082, 23.796], [2.098, 10.097, 17.889], [2.72, 1.498, 17.242], [7.837, 3.968, 14.442], [0.179, 0.832, 23.797], [1.93, 1.981, 23.369], [0.322, 8.155, 18.272], [0.229, 9.71, 20.192], [1.995, 8.779, 19.552], [7.177, 4.645, 22.271], [0.188, 5.889, 16.718], [0.18, 4.645, 22.27], [0.674, 1.014, 16.286], [6.69, 1.778, 18.795], [6.983, 8.271, 15.978], [9.052, 8.852, 19.467], [1.932, 5.759, 21.98], [7.317, 5.416, 18.584], [3.675, 8.522, 23.741], [8.928, 3.233, 21.788], [3.87, 5.93, 18.488], [3.966, 5.777, 16.441], [1.63, 9.246, 12.764], [5.467, 9.843, 17.688], [1.826, 6.044, 14.405], [9.98, 8.894, 14.942], [9.087, 5.077, 15.854], [8.24, 8.019, 14.543], [0.886, 9.135, 9.947], [10.008, 2.481, 17.075], [10.469, 3.726, 15.528], [3.514, 2.164, 19.067], [3.448, 9.073, 16.417], [5.638, 6.753, 15.769], [8.108, 2.002, 14.182], [1.782, 8.517, 15.769], [1.044, 7.796, 13.947], [9.221, 1.857, 12.591], [7.748, 8.973, 12.95], [2.757, 2.958, 15.673], [4.921, 1.927, 16.765], [0.288, 6.098, 18.692], [4.406, 8.212, 15.244], [6.33, 6.176, 13.992], [7.293, 5.677, 16.526]]}, "structure_after_r2SCAN": {"cell_angstrom": [10.5, 10.5, 29.0], "elements": "Si O O O O O O O O O Si Si O Si O O O O O Si O O Si Si Si O O Si O O O O O Si Si Si Si O O O Si O Si O O Si O Si O O O O O O O Si Si O O Si O Si Si O O Si O O O O O Si Hf Hf O Hf Hf O O O Hf O Hf O O O O O O O O O O O Hf Hf O O O O O O O O O O O Hf O O O Hf O Hf Hf O Hf O O Hf O Hf Hf O O Hf O O Hf O O Hf Hf O Hf O O O Hf O Hf O O Hf O O O O O Ti Sn O Sn O O Ti Sn Sn O Sn O O O O Sn O O O", "tags": "010010000000111110100001100110100011110101010110101010110010011000011110111212122212222222211122112221121221121212111212122211122111212111121221111111111111111111111111", "positions_angstrom": [[1.001, 0.464, 6.197], [0.384, 3.126, 10.591], [0.733, 9.462, 5.57], [10.414, 1.648, 5.856], [9.45, 6.213, 14.472], [9.079, 9.995, 8.534], [3.467, 5.588, 7.409], [7.79, 6.24, 5.209], [2.524, 7.428, 5.584], [0.857, 7.606, 7.522], [3.625, 1.691, 6.661], [9.263, 5.832, 5.792], [5.412, 3.679, 14.052], [4.6, 8.147, 10.523], [4.322, 1.052, 12.875], [6.898, 4.391, 11.995], [7.659, 6.837, 11.316], [1.061, 4.887, 7.759], [6.6, 1.088, 14.664], [0.24, 6.236, 8.152], [2.949, 3.075, 7.148], [9.174, 3.035, 7.889], [0.988, 7.881, 5.92], [7.911, 5.277, 11.086], [1.854, 3.733, 10.894], [4.939, 6.402, 5.261], [7.831, 2.153, 5.831], [9.671, 2.095, 10.912], [0.108, 6.365, 9.752], [4.55, 7.909, 7.341], [4.747, 1.558, 10.285], [6.599, 3.22, 7.889], [0.977, 0.293, 7.803], [2.572, 4.368, 8.022], [6.668, 4.544, 13.585], [0.093, 10.262, 9.092], [0.19, 5.986, 11.34], [7.508, 9.237, 10.423], [10.41, 6.859, 5.199], [5.506, 8.276, 11.866], [3.802, 6.824, 6.376], [8.256, 2.46, 10.182], [9.294, 2.764, 6.265], [7.779, 4.856, 9.537], [5.089, 1.95, 5.993], [7.117, 8.304, 11.66], [2.739, 4.047, 9.574], [7.906, 3.385, 8.866], [2.767, 2.737, 11.76], [3.947, 0.714, 7.894], [2.64, 0.24, 10.906], [9.305, 6.053, 7.416], [10.287, 0.765, 10.308], [6.349, 5.993, 7.371], [1.545, 5.135, 11.628], [3.632, 1.382, 11.475], [7.565, 9.588, 8.865], [6.233, 4.165, 5.434], [0.148, 7.257, 12.311], [6.339, 5.727, 5.764], [6.504, 0.295, 8.639], [4.963, 0.45, 9.11], [2.019, 9.255, 11.131], [2.498, 0.951, 5.749], [7.126, 8.416, 7.846], [6.422, 2.822, 6.302], [9.533, 4.225, 5.54], [9.403, 5.028, 11.65], [5.406, 7.063, 9.602], [3.039, 7.967, 10.875], [4.651, 9.492, 9.673], [5.906, 7.376, 8.076], [2.309, 3.423, 19.583], [6.777, 0.841, 16.958], [8.696, 1.535, 16.01], [9.27, 7.178, 23.247], [5.729, 8.77, 19.293], [2.267, 8.432, 21.662], [4.056, 9.609, 20.049], [2.27, 0.458, 21.857], [4.019, 9.845, 22.146], [5.769, 8.433, 21.664], [2.164, 4.742, 15.765], [0.522, 6.028, 23.67], [4.019, 3.222, 23.617], [9.27, 5.706, 21.861], [0.519, 8.468, 23.619], [5.768, 3.182, 21.661], [7.515, 3.22, 23.617], [7.519, 8.471, 23.622], [4.021, 0.782, 23.671], [2.483, 4.673, 17.847], [4.031, 4.509, 20.017], [9.146, 3.992, 17.576], [4.02, 4.593, 22.146], [0.519, 9.843, 22.149], [9.334, 9.902, 17.698], [5.756, 4.415, 18.101], [0.52, 3.22, 23.615], [7.518, 0.781, 23.676], [2.27, 3.183, 21.661], [7.527, 9.423, 19.906], [9.156, 6.713, 18.996], [4.02, 6.031, 23.673], [4.0, 7.955, 18.013], [9.268, 8.433, 21.664], [5.771, 0.457, 21.857], [0.554, 9.547, 16.661], [7.366, 4.25, 20.054], [5.768, 5.707, 21.858], [6.159, 6.84, 18.797], [7.519, 9.843, 22.151], [1.277, 2.288, 18.262], [2.271, 7.178, 23.244], [5.737, 3.019, 19.506], [3.682, 0.23, 15.617], [4.647, 1.918, 14.605], [9.268, 0.456, 21.862], [0.64, 4.581, 19.929], [5.77, 1.928, 23.244], [2.396, 6.701, 19.384], [9.269, 1.929, 23.246], [5.769, 7.178, 23.247], [7.518, 6.032, 23.671], [2.393, 10.041, 17.792], [2.991, 1.435, 17.157], [8.021, 3.884, 14.352], [0.52, 0.781, 23.671], [2.27, 1.93, 23.244], [0.646, 8.08, 18.176], [0.565, 9.656, 20.066], [2.331, 8.719, 19.457], [7.518, 4.594, 22.146], [0.431, 5.808, 16.624], [0.52, 4.594, 22.145], [0.948, 0.944, 16.182], [6.964, 1.723, 18.672], [7.326, 8.207, 15.905], [9.38, 8.788, 19.371], [2.272, 5.708, 21.854], [7.642, 5.342, 18.473], [4.015, 8.472, 23.616], [9.268, 3.182, 21.662], [4.194, 5.871, 18.356], [4.273, 5.736, 16.327], [1.785, 9.264, 12.736], [5.75, 9.781, 17.568], [2.085, 5.992, 14.307], [10.25, 8.8, 14.882], [9.344, 4.986, 15.746], [8.527, 7.935, 14.421], [0.896, 9.12, 9.944], [10.262, 2.382, 16.958], [10.737, 3.647, 15.424], [3.803, 2.12, 18.964], [3.763, 9.019, 16.328], [5.946, 6.728, 15.712], [8.275, 1.924, 14.086], [2.09, 8.445, 15.685], [1.318, 7.753, 13.88], [9.373, 1.836, 12.514], [7.859, 8.951, 12.936], [2.99, 2.889, 15.577], [5.141, 1.877, 16.668], [0.62, 6.05, 18.585], [4.737, 8.19, 15.147], [6.575, 6.123, 13.935], [7.605, 5.618, 16.421]]}, "run_times": ["melt and quench of 2 cells with the learned potential PET-MAD, 64 runs (168 atoms): 2,033 to 5,583 s each on 4 vCPUs (AMD EPYC, Intel Xeon).", "r²SCAN relaxation, 127 runs (168 atoms): 109 to 1,089 s each on 16 vCPUs (AMD EPYC, Intel Xeon).", "HSE06 single point, 3 runs (168 atoms): 490 to 1,494 s each on 16 vCPUs (AMD EPYC, Intel Xeon)."]}